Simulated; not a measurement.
{"formula": "LaInIrO6", "space_group": "P-31c", "property": "orbital make-up of the electronic states", "method": {"name": "r²SCAN, with Löwdin's projections of the states", "program": "our DFT code", "known_error": "In our tests on 61 crystals, our DFT code and VASP agreed within 0.05 eV on a centre and 1 point on a share nine times in ten, but another choice of orbitals often changes a share by 10 to 60% of itself, and typically moves a centre by 0.1 eV, or by 0.3 for an early metal's d and 0.7 for a metal's p."}, "notes": ["Our DFT code projects the states on free atoms' orbitals, made orthogonal by Löwdin's method, and our own script averages over energy, so counts and shares are approximate.", "A shell's centre is the mean energy of the middle 80% of its filled states, over all its element's atoms, and its marks are the means around their 10% and 90% points. Its count includes its share of the bonds, so a formally empty shell has one too.", "What a shell has below the lowest energy that is counted, as in the 2s bands of N, O and F, is left out, so its count can be short.", "Energies are from the valence-band top, and states are counted down to −12 eV, or −17 for In 5s. A shell may have gaps between its marks, so its centre is a mean and needn't be a level. Weight in a distant band can pull a mark far out, and the centre too.", "The shares of the highest filled and the lowest empty state are means over any states that are degenerate with them. Those within 0.3 eV can differ, since a flatter band nearby can outweigh that state.", "The rest of the states lies in shells that aren't named, such as most elements' outer s, or in no orbital, as between the atoms. Most metals' empty p shells aren't projected on, so their neighbours' counts and shares take in part of that weight.", "The d shell of La is wide enough to take in part of the neighbours' states, so its weight in the filled states can be too high.", "The f shell of La is empty in the free atom, so its count is mixed in from other states, and its weight in the filled states depends much on the projection.", "These states are calculated without spin–orbit coupling, which would split In 5p and Ir 5d.", "The remaining notes are on the crystal's structure and ground state.", "The magnetic orders were compared without spin–orbit coupling, which is strong on Ir, and can change which is lowest.", "r²SCAN can choose the wrong magnetic order, or give one to a crystal that really has none."], "caution": "The crystal's structure or ground state is in some doubt; see the notes after the results.", "values": {"filled_shells": {"La 5d": {"electrons_per_atom": 1.0, "centre_eV": -3.19, "lower_mark_eV": -6.2, "upper_mark_eV": -1.0}, "La 4f": {"electrons_per_atom": 0.2, "centre_eV": -2.12, "lower_mark_eV": -4.9, "upper_mark_eV": -0.6}, "In 5s": {"electrons_per_atom": 0.5, "centre_eV": -4.98, "lower_mark_eV": -6.8, "upper_mark_eV": -2.4}, "In 5p": {"electrons_per_atom": 0.6, "centre_eV": -3.72, "lower_mark_eV": -6.3, "upper_mark_eV": -1.4}, "Ir 5d": {"electrons_per_atom": 6.0, "centre_eV": -4.9, "lower_mark_eV": -6.6, "upper_mark_eV": -0.4}, "O 2p": {"electrons_per_atom": 4.8, "centre_eV": -2.75, "lower_mark_eV": -5.9, "upper_mark_eV": -0.8}}, "shares_within_0.3_eV_of_the_valence_band_top_percent": {"O 2p": 61, "Ir 5d": 32, "La 5d": 2, "La 4f": 1, "In 5p": 1, "the rest": 2}, "shares_within_0.3_eV_of_the_conduction_band_bottom_percent": {"Ir 5d": 49, "O 2p": 41, "La 5d": 3, "In 5s": 2, "La 4f": 1, "In 5p": 1, "the rest": 2}, "shares_of_the_highest_filled_state_percent": {"O 2p": 64, "Ir 5d": 32, "La 5d": 1, "La 4f": 1, "the rest": 2}, "shares_of_the_lowest_empty_state_percent": {"Ir 5d": 52, "O 2p": 37, "La 5d": 4, "In 5s": 3, "In 5p": 1, "the rest": 2}}, "structure": {"cell": {"a": 5.408, "c": 10.142}, "sites": [["La", "2b", 0, 0, 0], ["In", "2c", "1/3", "2/3", 0.25], ["Ir", "2d", "2/3", "1/3", 0.25], ["O", "12i", 0.0323, 0.3807, 0.6421]], "relaxed_in": "r²SCAN", "starting_structure": "a calculated one from the Alexandria database"}, "ground_state": {"method": "r²SCAN", "program": "our DFT code", "energy_above_hull_meV_per_atom": 42, "magnetic_order": "antiferromagnetic", "kind_of_order_is_decided_in_this_method": false}, "notes_on_the_results": {"notes": ["The remaining notes are on the crystal's structure and ground state.", "The magnetic order is undecided, since the states that were compared may fill their orbitals differently.", "Without a U, the gap in r²SCAN of a compound with moments on an open d shell can be several times too narrow."]}, "run_times": {"this_property": ["Our DFT code, r²SCAN single point with density of states (36 atoms, 54 k-points, 360-point k-mesh for the density of states, spin-polarised): 2.2 min on 16 vCPUs (AMD EPYC)."]}}